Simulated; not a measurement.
{"formula": "Ba3Fe2TeO9", "space_group": "P6_3mc", "property": "lattice thermal conductivity", "of": {"temperature_K": 300}, "method": {"name": "the phonons' Boltzmann equation with three-phonon, four-phonon and isotope scattering but none by spins, and wave-like tunnelling between branches, on forces from r²SCAN+U", "program": "The DFT code, phono3py 4.13 and FourPhonon 1.3, with our own scripts for the force constants", "known_error": "In our test of r²SCAN near 300 K on 44 crystals that are bonded in three dimensions, it lay typically 13% above single crystals' measured values and 50% above polycrystals', and one in ten was off by a factor of 2. None of those was a metal or a magnet, or held hydrogen."}, "notes": ["The crystal is taken as perfectly ordered, and any mixing of its elements on one kind of site, as in a solid solution, would usually lower the conductivity, and greatly if their masses differ widely.", "The conductivity is a mean over directions, for the perfect lattice as it is at 0 K, whether or not that survives to this temperature.", "The force constants were fitted to the forces in 48 randomly displaced supercells, with Born charges found by perturbation theory with PBEsol+U, on the crystal as relaxed in that, with a U of 3.5 eV on Fe.", "The forces are those of the antiferromagnetic state that was calculated, at 0 K. Heat that the spins carry is left out, and so is their scattering of phonons. That scattering would lower the lattice's part, above all where the spins are disordered. In our test at 300 K, MnF₂, MnO and MnTe, and NiO and Fe₂O₃ with a U, came out at 0.7 to 1.4 times their measured conductivities, but Cr₂O₃ at 3.4 times.", "The strongest bonds set the cubic forces' share, which says little of a loosely held atom.", "The carriers' medians are weighted by the heat that each mode carries, and that of the free path needn't be the product of the other two. These medians follow whichever modes still carry the heat, so more scattering can raise them.", "Branches are counted from the lowest at each wavevector.", "The phonons' mesh has 147 wavevectors, and a listed mode's share of the heat is that of all its equivalent wavevectors together. The modes nearest Γ also stand for the longer waves that the mesh misses, so their shares, and those of the lowest frequencies, depend on the mesh.", "Tunnelling between branches is in the conductivity, and is left out of the shares of the heat and of the medians.", "An element's sites are numbered in the order in which the structure lists them.", "The heat capacity and the diffusivity too are the vibrations' alone.", "Wavevectors q are in the reciprocal axes of the conventional cell.", "The values leave out spin–orbit coupling.", "The remaining notes are on the crystal's structure and ground state.", "In our tests on oxides, the gap in r²SCAN with a U missed measured ones by 0.5 eV on average, and was about as often too wide as too narrow.", "r²SCAN+U can choose the wrong magnetic order, or give one to a crystal that really has none."], "values": {"conductivity_W_per_m_K": 2.6, "conductivity_by_axis_W_per_m_K": {"a": 2.6, "b": 2.6, "c": 2.6}, "isotopically_pure_conductivity_W_per_m_K": 2.6, "conductivity_in_100_nm_grains_W_per_m_K": 2.1, "conductivity_by_axis_within_one_100_nm_grain_W_per_m_K": {"a": 2.2, "b": 2.2, "c": 1.9}, "frequency_below_which_heat_is_carried_in_100_nm_grains_cm-1": {"50%": 62, "90%": 213}, "percent_of_heat_by_the_lowest_three_branches_in_100_nm_grains": 47, "lattice_thermal_diffusivity_mm2_per_s": 1.1, "isochoric_heat_capacity_MJ_per_m3_K": 2.44, "heat_carriers": {"median_free_path_nm": 22, "median_speed_km_per_s": 2.5, "median_lifetime_ps": 7.2, "percent_of_heat_capacity_that_carries_half_the_heat": 0.72}, "frequency_below_which_heat_is_carried_cm-1": {"50%": 56, "90%": 185}, "percent_of_heat_by_frequency_cm-1": {"0 to 50": 35, "50 to 100": 44, "100 to 150": 8, "150 to 200": 5, "200 to 250": 3, "250 to 300": 2, "over 300": 4}, "percent_of_heat_by_branch": {"1": 17, "2": 21, "3": 13, "4": 5, "5": 16, "6": 1, "7 to 90": 27}, "modes_that_carry_the_most_heat": [{"branch": 3, "at": "q = (1/7, 0, 0)", "equivalent_wavevectors": 6, "frequency_cm-1": 52, "speed_km_per_s": 5.0, "lifetime_ps": 9.4, "percent_of_heat": 8.4}, {"branch": 2, "at": "q = (1/7, 0, 1/3)", "equivalent_wavevectors": 12, "frequency_cm-1": 42, "speed_km_per_s": 3.2, "lifetime_ps": 14, "percent_of_heat": 8.2}, {"branch": 5, "at": "q = (1/7, 0, 1/3)", "equivalent_wavevectors": 12, "frequency_cm-1": 63, "speed_km_per_s": 4.3, "lifetime_ps": 7.5, "percent_of_heat": 8.2}, {"branch": 5, "at": "q = (0, 0, 1/3)", "equivalent_wavevectors": 2, "frequency_cm-1": 47, "speed_km_per_s": 5.7, "lifetime_ps": 18, "percent_of_heat": 6.5}, {"branch": 1, "at": "q = (1/7, 0, 1/3)", "equivalent_wavevectors": 12, "frequency_cm-1": 35, "speed_km_per_s": 2.7, "lifetime_ps": 11, "percent_of_heat": 4.7}, {"branch": 2, "at": "q = (1/7, 0, 0)", "equivalent_wavevectors": 6, "frequency_cm-1": 28, "speed_km_per_s": 2.8, "lifetime_ps": 16, "percent_of_heat": 4.5}, {"branch": 1, "at": "q = (1/7, 0, 0)", "equivalent_wavevectors": 6, "frequency_cm-1": 24, "speed_km_per_s": 2.5, "lifetime_ps": 18, "percent_of_heat": 4.0}, {"branch": 4, "at": "q = (1/7, 0, 1/3)", "equivalent_wavevectors": 12, "frequency_cm-1": 57, "speed_km_per_s": 2.9, "lifetime_ps": 7.8, "percent_of_heat": 2.7}], "heat_capacity_weighted_anharmonic_linewidth_percent_of_frequency": 2.4, "cubic_forces_at_classical_thermal_displacements_percent_of_harmonic": 16, "four_phonon_percent_of_heat_carrying_phonons_scattering": 8, "tunnelling_percent_of_conductivity": 15}, "structure": {"cell": {"a": 5.783, "c": 14.256}, "sites": [["Ba", "2a", 0, 0, 0], ["Ba", "2b", "1/3", "2/3", 0.1522], ["Ba", "2b", "1/3", "2/3", 0.8367], ["Fe", "2a", 0, 0, 0.2383], ["Fe", "2b", "1/3", "2/3", 0.6057], ["Te", "2b", "1/3", "2/3", 0.4072], ["O", "6c", 0.1647, 0.8353, 0.668], ["O", "6c", 0.173, 0.827, 0.3327], ["O", "6c", 0.4844, 0.5156, 0.4927]], "relaxed_in": "r²SCAN+U (U = 2.5 eV on Fe)", "starting_structure": "a calculated one from the Materials Project"}, "ground_state": {"method": "r²SCAN+U", "program": "dft", "energy_above_hull_meV_per_atom": 0, "magnetic_order": "antiferromagnetic"}, "notes_on_the_results": {"notes": ["The conductivity would be 8% higher without four-phonon scattering, and unchanged in the relaxation-time approximation.", "Our own correction for the longest sound waves, which phono3py's mesh samples poorly, gives 16% of the conductivity.", "The grains' walls are taken to scatter every phonon. The conductivity in grains includes 0.40 W/(m K) of tunnelling, which was calculated again with the walls' scattering added to the modes' widths. The values by axis within one grain include tunnelling.", "Tunnelling isn't calculated again for the mean values without four-phonon scattering and with one isotope of each element, but is held at 0.40 W/(m K).", "By the fitted force constants, the lowest optical mode at Γ is 53 cm⁻¹, moving the atoms mostly perpendicular to c, with 59% of its kinetic energy on Ba (27% on Ba1 and 23% on Ba2), 17% on O and 14% on Te; and the lowest mode of the waves that double the cell, at A, is 30 cm⁻¹, moving the atoms mostly perpendicular to c, with 54% of its kinetic energy on Ba (19% on Ba2 and 17% on Ba1), 17% on O, 15% on Te and 14% on Fe. Under 40 cm⁻¹ the fit can be off by tens of cm⁻¹, and can hide a weak instability. A mode can be low because its atoms are heavy, so these shares needn't show which atom is held most loosely.", "A separate calculation of its harmonic spectrum, by frozen waves, found no imaginary mode at its own wavevectors."]}, "run_times": {"this_property": ["Drawing of randomly displaced supercells: 2 s on 4 vCPUs (Intel Xeon).", "r²SCAN+U single point, 27 runs (spin-polarised): from 47 s (90 atoms, 3 k-points) to 6.7 min (150 atoms, 3 k-points) on 4 vCPUs, summing to 68 min.", "r²SCAN+U single point, 22 runs (spin-polarised): from 20 s (90 atoms, 4 k-points) to 1.7 min (150 atoms, 6 k-points) on 16 vCPUs, summing to 18 min.", "r²SCAN+U single point, 3 runs (spin-polarised): from 4 s (90 atoms, 2×2×2 k-mesh) to 5 s (150 atoms, 6 k-points) on one H100 GPU, summing to 14 s.", "PBEsol+U single point, 2 runs (30 atoms, spin-polarised): 21 s (32 k-points) and 3.0 min (147 k-points) on 4 vCPUs (Intel Xeon).", "PBEsol+U relaxation (30 atoms, 32 k-points, spin-polarised, 8 steps): 72 s on 4 vCPUs (Intel Xeon 6975P-C).", "PBEsol+U single point with band energies (30 atoms, 147 k-points, bands at 52 k-points, spin-polarised): 1.9 min on 16 vCPUs (AMD EPYC).", "PBEsol+U single point with band energies (30 atoms, 147 k-points, bands at 16 k-points, spin-polarised): 91 s on 4 vCPUs (Intel Xeon 6975P-C).", "PBEsol+U DFPT permittivity and Born charges with their ground state (30 atoms, 50 k-points, 72-point k-mesh for the field's response in a reduced basis, spin-polarised): 5.8 min on 16 vCPUs (AMD EPYC).", "phono3py and FourPhonon, phonon Boltzmann transport with three-phonon scattering and randomly sampled four-phonon processes, after a fit of force constants to given forces (30 atoms, 147 three-phonon q-points): 3.2 min on 16 vCPUs (AMD EPYC).", "Together these used 13 vCPU-hours and 14 s of an H100."]}}